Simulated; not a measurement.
{"formula": "CaCuP", "space_group": "P6_3/mmc", "property": "Bader charges", "method": {"name": "r²SCAN, with Bader's analysis of the density", "program": "our DFT code", "known_error": "In our tests on over 100 crystals, our DFT code's and VASP's mean charges of an element differed by 0.01 e in the median, and by about 0.3 e at most, in perchlorates, where our DFT code's match a calculation with all the electrons."}, "notes": ["A Bader charge is not an oxidation state: in a salt it's usually smaller, and in an alloy it also counts how the atoms share the space.", "Our own script averages the atoms' charges, and gives any maximum of the density on a bond between two like atoms of a non-metal or metalloid to those atoms.", "Electrons between the atoms, as in an electride, count as an atom's unless the density has a maximum there."], "caution": "The crystal's structure or ground state is in some doubt; see the notes after the results.", "values": {"mean_charges_e": {"Ca": 1.43, "Cu": -0.08, "P": -1.35}, "mean_basin_volumes_Å3": {"Ca": 13.1, "Cu": 16.1, "P": 25.7}}, "structure": {"cell": {"a": 4.01, "c": 7.894}, "sites": [["Ca", "2a", 0, 0, 0], ["Cu", "2c", "1/3", "2/3", 0.25], ["P", "2d", "1/3", "2/3", 0.75]], "relaxed_in": "r²SCAN", "starting_structure": "a calculated one from the Materials Project"}, "ground_state": {"method": "r²SCAN", "program": "our DFT code", "energy_above_hull_meV_per_atom": 0, "magnetic_order": "none"}, "notes_on_the_results": {"notes": ["The remaining notes are on the crystal's structure and ground state.", "The ground state's bands, in r²SCAN, touch or overlap only slightly, and that functional can close a real gap."]}, "run_times": {"this_property": ["Our DFT code, r²SCAN single point with Bader charges (6 atoms, 1,008 k-points): 16 s on 4 vCPUs (Intel Xeon)."]}}